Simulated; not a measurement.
{"material": "amorphous SiO₂/largely crystalline HfO₂ with an oxide layer of 75% In and 25% Ti", "family": "dipole layers between amorphous silica and largely crystalline hafnia", "design": {"dopant": "In", "codopant": "Ti", "share": 25}, "added_cations_1e14_per_cm2": {"In": 5.44, "Ti": 1.81}, "method": "Learned potentials made this structure. NEP89 quenched the two films, and PET-MAD relaxed them, and then, with every mass set to 25 u, melted the middle of the stack at 5000 K, held it at 3200 K for 4.5 ps, cooled it to 1400 K in 9 ps and then to 100 K, and relaxed it. r²SCAN at 500 eV (PAW, Γ point, dipole correction) then relaxed it for up to 12 steps, towards 0.12 eV/Å. Atoms tagged 0 stayed where the potentials put them, and those tagged 2 moved as one body. The undoped stacks' and crystalline oxides' values were calculated beforehand in the DFT code, with the same PAW files. A threshold shift is the vacuum step of a blank, which is the same stack with a layer of HfO₂, less this stack's.", "check_against_measurements": "This method missed its check: for six elements, differences between mean shifts were 0.32 V off, where 0.25 was allowed and predicting no change gives 0.44. That supports a large change's direction, and not its size. The other quantities are unchecked. No measured shift was compared for In. Measured with Ti alone, in other stacks: about +0.25 V for 1 nm of its oxide (Maeng et al., Applied Physics Letters 96, 082905, 2010).", "limits": "There is no silicon channel, gate metal or fixed charge, and the layer was put at the interface by hand. The potentials have no explicit long-range electrostatics. PET-MAD's energies favour large dipoles more than r²SCAN's do, so it probably exaggerates differences between layers. The slab's free faces can set its gap. The melt's height is fixed by an assumed volume for each oxide, which the added thickness mostly repeats.", "note": "This is one small glass. Its step scatters from glass to glass by 0.6 to 1.2 V, depending on the layer, so only the mean of many is a prediction. A state's shares are as the DFT code divides it among the atoms, and another division would give other shares.", "zero_of_the_shifts": "The blank only adds HfO₂ to HfO₂, which should shift nothing, yet its vacuum step lies 0.26 ± 0.05 V from that of the stack with no layer, for an unknown cause. So the zero of these shifts is unsure by about that much, and those from the blank were mostly more negative than the measured ones. This layer's mean shift is negative from the blank and positive from the stack with no layer, so the calculation doesn't show which way it moves a threshold.", "threshold_shift_of_all_cells_V": {"mean": -0.043, "standard_error": 0.065, "cells": 127, "mean_from_the_stack_with_no_layer": 0.22}, "r2SCAN": {"vacuum_step_hafnia_less_silica_eV": -2.159, "slab_gap_eV": 3.148, "highest_filled_state_shares": {"O": 0.96, "Si": 0.03, "Hf": 0.01, "Ti": 0.0, "In": 0.01}, "lowest_empty_state_shares": {"O": 0.2, "Si": 0.01, "Hf": 0.03, "Ti": 0.72, "In": 0.04}, "threshold_shift_V": 0.639, "largest_force_left_eV_per_angstrom": 0.127, "dopants": {"In": {"effective_coordination_number": 4.27, "oxygen_bond_angstrom": 2.101, "share_of_its_oxygens_on_Si": 0.59, "share_of_its_oxygens_on_Hf": 0.45}, "Ti": {"effective_coordination_number": 3.42, "oxygen_bond_angstrom": 1.825, "share_of_its_oxygens_on_Si": 0.38, "share_of_its_oxygens_on_Hf": 0.38}}, "Si_O_Si_bridges": 41, "oxygens_on_one_Si": 15, "O_O_bonds": 0}, "structure_from_the_learned_potentials": {"cell_angstrom": [10.5, 10.5, 29.0], "elements": "O Si O Si O O O Si O O Si Si O O Si Si O Si O Si O O O O O O Si O O Si Si O Si O O O O O O O O O Si O Si Si Si Si O O O O O O O O Si Si O O O O Si Si O O Si O O O O Si O O Hf O Hf O O O O O O O Hf Hf O Hf O O O O O O O O O O O Hf O Hf O O O Hf Hf O Hf O Hf O O O O Hf O O O O O Hf Hf Hf O Hf O Hf O O O O O Hf Hf O Hf Hf Hf O Hf O Hf O Ti O O O In In O O Ti O O In In O O In In O O O O", "tags": "100110101110011100010110001110011100100000011001011110001000101100111110121121111111111222122111222222212111222122212121222111112221211222211122111111111111111111111", "positions_angstrom": [[7.051, 4.635, 12.09], [8.084, 5.656, 6.603], [2.458, 1.23, 7.799], [2.462, 0.768, 11.572], [4.094, 5.91, 9.854], [4.621, 7.228, 5.508], [2.867, 2.969, 9.727], [8.967, 0.831, 7.188], [4.287, 6.748, 12.175], [5.882, 8.082, 10.401], [3.032, 3.593, 12.765], [7.81, 8.662, 6.805], [7.625, 8.585, 8.438], [8.204, 6.786, 10.574], [3.164, 6.103, 11.174], [6.632, 9.244, 9.594], [8.011, 5.58, 8.232], [2.859, 3.557, 5.77], [8.404, 7.239, 6.276], [6.924, 2.096, 16.107], [5.014, 1.647, 7.246], [7.273, 10.269, 10.707], [8.252, 2.174, 11.196], [6.356, 9.006, 6.173], [0.539, 3.223, 7.968], [4.599, 8.04, 7.972], [4.278, 2.421, 10.422], [9.156, 4.463, 10.355], [9.677, 4.788, 16.061], [5.016, 5.669, 5.922], [3.93, 6.607, 8.398], [5.108, 9.444, 13.951], [1.252, 7.384, 9.243], [2.412, 4.884, 11.902], [9.648, 1.973, 6.239], [4.716, 5.544, 7.5], [1.409, 0.772, 10.308], [10.43, 6.488, 8.956], [6.643, 5.344, 5.838], [5.637, 10.237, 8.761], [2.336, 6.854, 8.156], [2.965, 3.714, 7.382], [6.07, 1.26, 8.393], [9.352, 3.748, 12.976], [9.004, 0.254, 14.622], [10.417, 3.417, 6.449], [4.815, 8.59, 6.442], [9.699, 7.828, 15.326], [9.85, 0.458, 8.482], [9.753, 10.248, 10.952], [8.475, 0.503, 13.118], [3.94, 0.887, 10.882], [1.951, 7.13, 10.724], [3.967, 4.629, 5.175], [7.546, 1.38, 7.746], [0.984, 8.976, 9.047], [8.449, 0.572, 11.484], [3.644, 0.997, 6.657], [3.87, 9.921, 6.227], [9.304, 4.615, 6.218], [4.403, 3.369, 11.712], [1.226, 3.705, 5.467], [8.992, 5.854, 9.511], [8.459, 3.749, 11.655], [8.76, 9.914, 6.4], [3.258, 1.998, 5.411], [0.259, 10.329, 9.67], [8.746, 9.112, 14.804], [5.674, 2.326, 9.576], [8.738, 0.205, 18.803], [2.33, 9.931, 12.458], [2.073, 2.758, 8.334], [8.627, 7.463, 16.548], [3.204, 9.012, 22.003], [0.386, 4.474, 17.667], [3.019, 7.257, 14.682], [1.452, 7.897, 22.288], [1.396, 2.448, 20.251], [6.545, 9.691, 19.252], [1.35, 5.413, 19.268], [1.618, 7.751, 20.242], [8.291, 7.527, 20.12], [5.082, 2.228, 20.028], [10.336, 2.633, 17.902], [3.023, 1.442, 19.506], [3.06, 6.418, 19.682], [9.386, 5.608, 18.441], [10.203, 10.484, 23.391], [8.451, 4.082, 23.817], [4.95, 4.081, 23.825], [3.999, 10.388, 18.8], [8.454, 1.276, 23.766], [1.454, 9.336, 23.815], [4.897, 7.633, 20.106], [2.82, 1.577, 15.746], [1.341, 0.498, 18.583], [10.202, 9.012, 22.002], [8.451, 9.334, 23.817], [4.952, 6.525, 23.768], [3.204, 5.232, 23.393], [10.199, 1.235, 21.807], [3.204, 10.481, 23.394], [1.449, 6.526, 23.76], [8.428, 2.368, 20.186], [1.448, 1.277, 23.764], [6.928, 1.124, 19.614], [3.138, 3.594, 15.802], [5.569, 1.856, 15.295], [6.702, 10.482, 23.394], [3.205, 3.762, 22.002], [8.45, 2.646, 22.291], [7.348, 3.626, 15.711], [6.698, 3.763, 22.004], [3.204, 1.235, 21.811], [4.953, 9.333, 23.821], [10.226, 1.485, 19.481], [6.697, 6.486, 21.812], [3.264, 2.85, 18.107], [6.7, 9.014, 22.001], [2.946, 9.399, 16.331], [10.202, 6.484, 21.807], [8.451, 7.897, 22.291], [6.701, 5.231, 23.395], [8.236, 8.741, 18.356], [4.798, 4.362, 16.599], [7.895, 5.456, 16.778], [4.177, 3.947, 14.02], [10.335, 6.864, 19.708], [1.455, 4.084, 23.817], [3.203, 6.485, 21.81], [4.956, 1.276, 23.77], [6.949, 4.715, 18.482], [8.453, 6.523, 23.761], [5.155, 3.626, 18.358], [6.467, 6.245, 19.74], [10.203, 3.76, 22.002], [4.952, 7.895, 22.292], [1.454, 2.646, 22.29], [10.203, 5.232, 23.39], [6.563, 2.04, 17.749], [4.934, 8.801, 18.246], [5.861, 9.319, 16.528], [4.951, 2.645, 22.294], [6.701, 1.237, 21.81], [6.596, 6.735, 11.458], [1.877, 3.892, 14.128], [6.95, 7.5, 12.921], [6.631, 7.304, 18.085], [0.078, 4.844, 14.116], [1.329, 0.32, 16.515], [6.685, 6.131, 15.27], [0.012, 0.558, 15.009], [2.386, 7.635, 16.222], [3.427, 7.304, 17.884], [0.612, 8.228, 16.014], [4.42, 0.188, 15.445], [6.568, 8.203, 14.84], [1.92, 5.057, 16.534], [9.897, 6.782, 14.151], [3.579, 8.475, 13.017], [6.17, 4.463, 14.061], [2.31, 2.116, 12.48], [8.032, 0.982, 15.72], [4.689, 5.11, 19.675], [10.142, 8.413, 18.576]]}, "structure_after_r2SCAN": {"cell_angstrom": [10.5, 10.5, 29.0], "elements": "O Si O Si O O O Si O O Si Si O O Si Si O Si O Si O O O O O O Si O O Si Si O Si O O O O O O O O O Si O Si Si Si Si O O O O O O O O Si Si O O O O Si Si O O Si O O O O Si O O Hf O Hf O O O O O O O Hf Hf O Hf O O O O O O O O O O O Hf O Hf O O O Hf Hf O Hf O Hf O O O O Hf O O O O O Hf Hf Hf O Hf O Hf O O O O O Hf Hf O Hf Hf Hf O Hf O Hf O Ti O O O In In O O Ti O O In In O O In In O O O O", "tags": "100110101110011100010110001110011100100000011001011110001000101100111110121121111111111222122111222222212111222122212121222111112221211222211122111111111111111111111", "positions_angstrom": [[7.011, 4.581, 11.98], [8.084, 5.656, 6.603], [2.458, 1.23, 7.799], [2.446, 0.728, 11.53], [4.069, 5.845, 9.819], [4.621, 7.228, 5.508], [2.862, 2.963, 9.726], [8.967, 0.831, 7.188], [4.324, 6.624, 12.14], [5.863, 8.05, 10.379], [2.933, 3.537, 12.719], [7.81, 8.662, 6.805], [7.625, 8.585, 8.438], [8.229, 6.776, 10.555], [3.164, 6.028, 11.144], [6.621, 9.227, 9.587], [8.011, 5.58, 8.232], [2.859, 3.557, 5.77], [8.404, 7.239, 6.276], [6.915, 2.036, 15.922], [5.014, 1.647, 7.246], [7.268, 10.218, 10.722], [8.226, 2.146, 11.058], [6.356, 9.006, 6.173], [0.539, 3.223, 7.968], [4.599, 8.04, 7.972], [4.269, 2.405, 10.41], [9.17, 4.444, 10.308], [9.54, 4.873, 15.826], [5.016, 5.669, 5.922], [3.93, 6.607, 8.398], [5.086, 9.285, 13.82], [1.256, 7.386, 9.24], [2.344, 4.845, 11.865], [9.648, 1.973, 6.239], [4.716, 5.544, 7.5], [1.406, 0.762, 10.27], [10.43, 6.488, 8.956], [6.643, 5.344, 5.838], [5.637, 10.237, 8.761], [2.336, 6.854, 8.156], [2.965, 3.714, 7.382], [6.07, 1.26, 8.393], [9.284, 3.673, 12.895], [9.09, 0.315, 14.531], [10.417, 3.417, 6.449], [4.815, 8.59, 6.442], [9.689, 7.852, 15.131], [9.85, 0.458, 8.482], [9.754, 10.233, 10.942], [8.487, 0.608, 13.066], [3.936, 0.871, 10.876], [1.987, 7.125, 10.72], [3.967, 4.629, 5.175], [7.546, 1.38, 7.746], [0.984, 8.976, 9.047], [8.445, 0.569, 11.438], [3.644, 0.997, 6.657], [3.87, 9.921, 6.227], [9.304, 4.615, 6.218], [4.365, 3.356, 11.708], [1.226, 3.705, 5.467], [9.004, 5.845, 9.491], [8.42, 3.703, 11.556], [8.76, 9.914, 6.4], [3.258, 1.998, 5.411], [0.25, 10.318, 9.657], [8.831, 9.184, 14.662], [5.67, 2.321, 9.582], [8.486, 0.19, 18.572], [2.324, 9.891, 12.417], [2.073, 2.758, 8.334], [8.464, 7.429, 16.2], [2.978, 8.964, 21.755], [0.19, 4.534, 17.438], [2.864, 7.117, 14.433], [1.225, 7.85, 22.041], [1.166, 2.399, 20.013], [6.299, 9.629, 19.03], [1.12, 5.426, 19.046], [1.406, 7.747, 19.985], [8.057, 7.523, 19.868], [4.862, 2.187, 19.792], [10.111, 2.719, 17.716], [2.8, 1.42, 19.266], [2.851, 6.364, 19.463], [9.181, 5.625, 18.202], [9.976, 10.437, 23.144], [8.224, 4.034, 23.57], [4.723, 4.034, 23.577], [3.794, 10.364, 18.59], [8.227, 1.228, 23.519], [1.228, 9.288, 23.567], [4.673, 7.625, 19.844], [2.885, 1.44, 15.644], [1.147, 0.486, 18.324], [9.975, 8.964, 21.754], [8.224, 9.286, 23.57], [4.725, 6.477, 23.52], [2.977, 5.184, 23.146], [9.972, 1.187, 21.559], [2.978, 10.433, 23.146], [1.222, 6.478, 23.512], [8.206, 2.32, 19.95], [1.221, 1.23, 23.516], [6.71, 1.049, 19.388], [2.952, 3.512, 15.721], [5.723, 1.728, 14.898], [6.476, 10.435, 23.146], [2.978, 3.714, 21.755], [8.224, 2.598, 22.044], [7.267, 3.595, 15.586], [6.472, 3.715, 21.756], [2.977, 1.187, 21.564], [4.726, 9.285, 23.573], [10.005, 1.47, 19.199], [6.47, 6.438, 21.564], [3.026, 2.902, 17.916], [6.473, 8.966, 21.754], [3.129, 9.147, 16.235], [9.975, 6.436, 21.559], [8.224, 7.85, 22.043], [6.474, 5.183, 23.148], [7.939, 8.773, 18.034], [4.652, 4.247, 16.399], [7.705, 5.431, 16.569], [4.031, 3.838, 13.986], [10.095, 6.925, 19.45], [1.228, 4.036, 23.569], [2.977, 6.437, 21.562], [4.729, 1.228, 23.522], [6.759, 4.681, 18.293], [8.227, 6.475, 23.514], [5.002, 3.588, 18.183], [6.249, 6.253, 19.492], [9.976, 3.712, 21.754], [4.725, 7.847, 22.045], [1.227, 2.598, 22.042], [9.976, 5.184, 23.143], [6.359, 1.966, 17.512], [4.675, 8.776, 17.923], [5.999, 9.345, 16.406], [4.724, 2.597, 22.046], [6.474, 1.189, 21.562], [6.622, 6.702, 11.415], [1.725, 3.81, 14.063], [7.068, 7.486, 12.838], [6.441, 7.229, 17.792], [-0.004, 4.88, 13.916], [1.437, -0.006, 16.317], [6.478, 6.024, 15.058], [0.113, 0.577, 14.891], [2.28, 7.279, 16.012], [3.346, 7.129, 17.667], [0.605, 8.211, 15.897], [4.474, 0.137, 15.219], [6.591, 8.121, 14.73], [1.797, 5.24, 16.343], [10.0, 6.859, 13.934], [3.546, 8.384, 12.856], [6.029, 4.294, 13.89], [2.251, 2.065, 12.431], [8.15, 1.021, 15.677], [4.49, 5.074, 19.474], [9.856, 8.427, 18.273]]}, "run_times": ["melt and quench of 2 cells with the learned potential PET-MAD, 64 runs (165 atoms): 2,012 to 5,506 s each on 4 vCPUs (AMD EPYC, Intel Xeon).", "r²SCAN relaxation, 127 runs (165 atoms): 102 to 1,129 s each on 16 vCPUs (AMD EPYC, Intel Xeon).", "HSE06 single point, 4 runs (165 atoms): 474 to 1,427 s each on 16 vCPUs (AMD EPYC, Intel Xeon)."]}